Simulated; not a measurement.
{"material": "amorphous SiO₂/largely crystalline HfO₂ with an oxide layer of 75% B and 25% Nb", "family": "dipole layers between amorphous silica and largely crystalline hafnia", "design": {"dopant": "Nb", "codopant": "B", "share": 75}, "added_cations_1e14_per_cm2": {"B": 5.44, "Nb": 1.81}, "method": "Learned potentials made this structure. NEP89 quenched the two films, and PET-MAD relaxed them, and then, with every mass set to 25 u, melted the middle of the stack at 5000 K, held it at 3200 K for 4.5 ps, cooled it to 1400 K in 9 ps and then to 100 K, and relaxed it. r²SCAN at 500 eV (PAW, Γ point, dipole correction) then relaxed it for up to 12 steps, towards 0.12 eV/Å. Atoms tagged 0 stayed where the potentials put them, and those tagged 2 moved as one body. The undoped stacks' and crystalline oxides' values were calculated beforehand in the DFT code, with the same PAW files. A threshold shift is the vacuum step of a blank, which is the same stack with a layer of HfO₂, less this stack's.", "check_against_measurements": "This method missed its check: for six elements, differences between mean shifts were 0.32 V off, where 0.25 was allowed and predicting no change gives 0.44. That supports a large change's direction, and not its size. The other quantities are unchecked. No measured shift was compared for B. No measured shift was compared for Nb.", "limits": "There is no silicon channel, gate metal or fixed charge, and the layer was put at the interface by hand. The potentials have no explicit long-range electrostatics. PET-MAD's energies favour large dipoles more than r²SCAN's do, so it probably exaggerates differences between layers. The slab's free faces can set its gap. The melt's height is fixed by an assumed volume for each oxide, which the added thickness mostly repeats.", "note": "This is one small glass. Its step scatters from glass to glass by 0.6 to 1.2 V, depending on the layer, so only the mean of many is a prediction. A state's shares are as the DFT code divides it among the atoms, and another division would give other shares.", "zero_of_the_shifts": "The blank only adds HfO₂ to HfO₂, which should shift nothing, yet its vacuum step lies 0.26 ± 0.05 V from that of the stack with no layer, for an unknown cause. So the zero of these shifts is unsure by about that much, and those from the blank were mostly more negative than the measured ones. This layer's mean shift is negative from the blank and positive from the stack with no layer, so the calculation doesn't show which way it moves a threshold.", "threshold_shift_of_all_cells_V": {"mean": -0.099, "standard_error": 0.079, "cells": 126, "mean_from_the_stack_with_no_layer": 0.168}, "r2SCAN": {"vacuum_step_hafnia_less_silica_eV": -1.104, "slab_gap_eV": 3.813, "highest_filled_state_shares": {"O": 0.95, "Si": 0.0, "Hf": 0.05, "B": 0.0, "Nb": 0.0}, "lowest_empty_state_shares": {"O": 0.32, "Si": 0.0, "Hf": 0.07, "B": 0.01, "Nb": 0.6}, "threshold_shift_V": -0.841, "largest_force_left_eV_per_angstrom": 0.031, "dopants": {"B": {"effective_coordination_number": 2.92, "oxygen_bond_angstrom": 1.37, "share_of_its_oxygens_on_Si": 0.12, "share_of_its_oxygens_on_Hf": 0.81}, "Nb": {"effective_coordination_number": 3.88, "oxygen_bond_angstrom": 1.858, "share_of_its_oxygens_on_Si": 0.0, "share_of_its_oxygens_on_Hf": 0.71}}, "Si_O_Si_bridges": 45, "oxygens_on_one_Si": 6, "O_O_bonds": 0}, "structure_from_the_learned_potentials": {"cell_angstrom": [10.5, 10.5, 29.0], "elements": "O O O O O Si Si O Si Si Si Si O O O O O O Si O O O Si O Si Si O Si Si O O O O O O Si O O O O Si O O O O Si Si Si O O O Si Si Si O O O O O O O Si O O O Si O O Si Si O O Hf Hf O Hf Hf O Hf O O O O O Hf O O O O Hf O O Hf Hf Hf Hf Hf O Hf O O Hf Hf O O O O O O O O Hf O O Hf O Hf O O O O O Hf O O Hf O O O O O Hf O O O O Hf O Hf O O O Hf O B O O O B B B O O O O O B O O O O B Nb Nb O O", "tags": "1110001010101101001111000100110001011100111010110101001111011100011100002121211222111211111221211111222121112222222222212111111221222111211212221111111111111111111111", "positions_angstrom": [[7.958, 0.783, 10.206], [1.167, 7.92, 9.617], [9.589, 2.638, 11.33], [3.056, 2.138, 5.31], [9.836, 2.84, 7.603], [6.588, 8.017, 8.56], [9.228, 7.774, 11.427], [6.633, 6.939, 7.356], [2.728, 8.23, 9.317], [5.746, 5.693, 6.868], [5.893, 3.643, 11.338], [9.728, 3.36, 6.049], [9.285, 9.204, 10.621], [4.887, 2.541, 15.632], [7.892, 8.933, 8.405], [10.044, 2.282, 14.561], [4.562, 0.267, 6.478], [6.863, 2.815, 7.543], [6.462, 6.749, 11.474], [1.993, 2.839, 11.528], [0.613, 0.906, 12.46], [6.371, 7.37, 9.998], [1.737, 2.535, 6.144], [1.404, 1.349, 7.22], [3.181, 6.99, 6.723], [0.475, 6.462, 9.864], [0.522, 5.616, 8.552], [4.098, 9.515, 7.344], [9.992, 0.912, 13.697], [5.133, 10.357, 14.902], [2.936, 9.624, 8.496], [5.341, 8.984, 8.233], [10.031, 4.957, 6.174], [5.865, 7.664, 15.521], [1.696, 6.51, 6.322], [0.609, 1.999, 11.247], [3.522, 8.21, 10.703], [2.6, 6.984, 12.911], [3.284, 7.019, 8.358], [5.412, 4.876, 8.229], [3.91, 0.148, 13.897], [0.678, 1.523, 9.697], [6.525, 5.137, 11.351], [1.871, 3.975, 6.912], [3.657, 9.318, 13.036], [6.883, 3.196, 5.948], [1.161, 6.326, 12.587], [3.26, 2.795, 12.548], [3.531, 8.483, 6.221], [4.469, 3.768, 12.111], [0.426, 2.668, 5.188], [3.756, 7.927, 12.268], [5.512, 3.273, 8.343], [0.095, 1.511, 8.176], [9.421, 6.672, 10.244], [6.855, 4.761, 15.212], [1.22, 5.691, 11.091], [10.46, 7.46, 12.486], [6.562, 4.777, 5.819], [6.989, 2.624, 11.951], [8.573, 0.766, 12.872], [8.669, 10.068, 9.326], [9.449, 0.382, 8.078], [4.343, 6.039, 6.143], [8.344, 2.953, 5.341], [8.252, 1.683, 11.564], [5.543, 2.965, 9.904], [5.201, 7.195, 12.389], [0.892, 5.282, 7.014], [4.426, 1.811, 6.101], [4.299, 2.592, 7.524], [5.72, 2.302, 5.253], [7.354, 1.814, 23.382], [0.602, 2.766, 19.726], [2.102, 0.671, 23.801], [0.256, 8.45, 19.54], [3.854, 1.821, 23.381], [2.638, 0.612, 14.837], [2.916, 2.272, 16.125], [2.098, 5.924, 23.809], [0.351, 3.074, 21.803], [9.102, 8.364, 23.751], [2.344, 1.675, 19.569], [0.58, 9.18, 17.729], [3.829, 3.297, 19.576], [5.606, 0.67, 23.805], [2.673, 6.252, 16.118], [5.756, 6.919, 19.387], [4.875, 1.521, 19.728], [7.876, 2.994, 19.191], [9.587, 1.93, 18.644], [0.349, 5.599, 21.995], [3.849, 7.074, 23.379], [3.508, 10.418, 19.294], [9.102, 9.732, 22.272], [7.438, 8.754, 19.451], [9.968, 2.632, 16.569], [5.346, 4.604, 20.143], [9.346, 5.61, 18.446], [9.124, 9.663, 20.114], [9.099, 5.922, 23.812], [0.351, 1.817, 23.382], [5.603, 9.735, 22.276], [5.644, 9.921, 20.104], [5.601, 5.926, 23.808], [0.753, 6.516, 19.03], [7.922, 1.88, 16.112], [2.11, 4.226, 20.118], [7.354, 0.349, 21.984], [5.601, 3.112, 23.756], [9.102, 3.109, 23.764], [2.101, 9.738, 22.273], [2.098, 8.365, 23.745], [0.35, 8.325, 21.792], [7.352, 7.071, 23.381], [0.35, 0.352, 21.986], [9.101, 4.481, 22.29], [7.361, 3.072, 21.803], [5.598, 8.367, 23.751], [0.936, 7.72, 15.303], [3.852, 8.326, 21.793], [0.977, 5.137, 13.712], [1.958, 5.394, 17.781], [4.148, 8.47, 18.44], [3.209, 3.606, 17.676], [1.247, 9.937, 16.04], [0.479, 3.96, 18.074], [7.356, 8.321, 21.795], [3.85, 5.598, 21.996], [7.38, 5.142, 19.272], [3.855, 0.352, 21.989], [5.601, 4.486, 22.286], [2.103, 3.112, 23.756], [8.524, 3.939, 17.372], [10.452, 6.061, 16.677], [9.394, 4.154, 20.098], [0.35, 7.073, 23.378], [3.581, 6.16, 18.76], [5.033, 9.241, 16.551], [9.1, 0.666, 23.802], [1.967, 9.506, 20.134], [7.353, 5.598, 21.995], [2.098, 4.485, 22.285], [3.853, 3.074, 21.799], [6.168, 5.573, 19.581], [6.111, 3.157, 18.025], [6.688, 9.282, 17.696], [2.669, 3.358, 14.005], [2.276, 7.458, 15.736], [1.592, 4.159, 14.447], [4.411, 7.19, 18.891], [10.316, 10.195, 14.709], [8.886, 7.369, 19.326], [7.224, 1.091, 19.448], [7.787, 6.528, 17.225], [3.967, 1.367, 12.808], [6.0, 0.752, 19.764], [7.806, 7.409, 12.154], [1.333, 3.815, 15.748], [2.974, 8.626, 15.854], [9.137, 7.111, 14.972], [10.314, 6.933, 15.653], [6.574, 3.097, 16.233], [7.351, 6.565, 15.536], [3.676, 0.366, 17.357], [1.113, 1.372, 16.78]]}, "structure_after_r2SCAN": {"cell_angstrom": [10.5, 10.5, 29.0], "elements": "O O O O O Si Si O Si Si Si Si O O O O O O Si O O O Si O Si Si O Si Si O O O O O O Si O O O O Si O O O O Si Si Si O O O Si Si Si O O O O O O O Si O O O Si O O Si Si O O Hf Hf O Hf Hf O Hf O O O O O Hf O O O O Hf O O Hf Hf Hf Hf Hf O Hf O O Hf Hf O O O O O O O O Hf O O Hf O Hf O O O O O Hf O O Hf O O O O O Hf O O O O Hf O Hf O O O Hf O B O O O B B B O O O O O B O O O O B Nb Nb O O", "tags": "1110001010101101001111000100110001011100111010110101001111011100011100002121211222111211111221211111222121112222222222212111111221222111211212221111111111111111111111", "positions_angstrom": [[7.88, 0.83, 10.139], [1.121, 7.973, 9.528], [9.503, 2.699, 11.236], [3.056, 2.138, 5.31], [9.836, 2.84, 7.603], [6.588, 8.017, 8.56], [9.178, 7.841, 11.401], [6.633, 6.939, 7.356], [2.701, 8.234, 9.299], [5.746, 5.693, 6.868], [5.819, 3.705, 11.324], [9.728, 3.36, 6.049], [9.233, 9.273, 10.617], [4.679, 2.727, 15.504], [7.892, 8.933, 8.405], [9.888, 2.436, 14.444], [4.562, 0.267, 6.478], [6.863, 2.815, 7.543], [6.411, 6.801, 11.476], [1.881, 2.972, 11.466], [0.532, 1.012, 12.437], [6.337, 7.393, 9.995], [1.737, 2.535, 6.144], [1.404, 1.349, 7.22], [3.181, 6.99, 6.723], [0.442, 6.523, 9.826], [0.522, 5.616, 8.552], [4.098, 9.515, 7.344], [9.872, 1.036, 13.637], [4.965, 10.554, 14.867], [2.936, 9.624, 8.496], [5.341, 8.984, 8.233], [10.031, 4.957, 6.174], [5.636, 7.851, 15.432], [1.696, 6.51, 6.322], [0.531, 2.077, 11.211], [3.461, 8.21, 10.698], [2.553, 7.102, 12.941], [3.284, 7.019, 8.358], [5.412, 4.876, 8.229], [3.756, 0.299, 13.835], [0.66, 1.53, 9.693], [6.464, 5.192, 11.354], [1.871, 3.975, 6.912], [3.608, 9.45, 12.965], [6.883, 3.196, 5.948], [1.117, 6.467, 12.556], [3.14, 2.94, 12.492], [3.531, 8.483, 6.221], [4.38, 3.879, 12.058], [0.426, 2.668, 5.188], [3.714, 8.021, 12.271], [5.512, 3.273, 8.343], [0.095, 1.511, 8.176], [9.392, 6.734, 10.221], [6.656, 4.971, 15.039], [1.219, 5.82, 11.069], [10.425, 7.59, 12.438], [6.562, 4.777, 5.819], [6.922, 2.689, 11.926], [8.486, 0.821, 12.782], [8.629, 10.104, 9.307], [9.449, 0.382, 8.078], [4.343, 6.039, 6.143], [8.344, 2.953, 5.341], [8.168, 1.745, 11.489], [5.496, 2.987, 9.904], [5.167, 7.291, 12.395], [0.892, 5.282, 7.014], [4.426, 1.811, 6.101], [4.299, 2.592, 7.524], [5.72, 2.302, 5.253], [7.023, 2.02, 23.267], [0.296, 2.958, 19.62], [1.77, 0.877, 23.686], [-0.043, 8.622, 19.442], [3.522, 2.027, 23.267], [2.462, 0.762, 14.738], [2.727, 2.431, 16.055], [1.767, 6.13, 23.694], [0.02, 3.28, 21.688], [8.77, 8.57, 23.636], [2.042, 1.868, 19.486], [0.331, 9.352, 17.645], [3.512, 3.49, 19.499], [5.275, 0.876, 23.69], [2.468, 6.408, 16.026], [5.476, 7.1, 19.276], [4.579, 1.728, 19.575], [7.587, 3.184, 19.036], [9.31, 2.114, 18.512], [0.017, 5.806, 21.88], [3.518, 7.28, 23.264], [3.204, 10.603, 19.209], [8.77, 9.938, 22.158], [7.147, 8.923, 19.38], [9.748, 2.805, 16.452], [5.053, 4.788, 20.021], [9.066, 5.795, 18.312], [8.82, 9.85, 20.006], [8.768, 6.128, 23.697], [0.019, 2.023, 23.267], [5.271, 9.941, 22.161], [5.336, 10.134, 19.994], [5.27, 6.132, 23.694], [0.462, 6.702, 18.915], [7.71, 2.076, 15.944], [1.788, 4.427, 20.003], [7.022, 0.555, 21.869], [5.269, 3.319, 23.641], [8.771, 3.315, 23.65], [1.769, 9.944, 22.158], [1.767, 8.572, 23.63], [0.019, 8.532, 21.677], [7.02, 7.277, 23.266], [0.019, 0.558, 21.872], [8.77, 4.687, 22.175], [7.029, 3.278, 21.688], [5.266, 8.573, 23.636], [0.747, 7.892, 15.21], [3.521, 8.532, 21.678], [0.836, 5.294, 13.654], [1.683, 5.567, 17.671], [3.871, 8.659, 18.353], [2.961, 3.777, 17.587], [1.081, 10.109, 15.997], [0.215, 4.131, 17.953], [7.025, 8.527, 21.68], [3.519, 5.805, 21.881], [7.087, 5.32, 19.12], [3.523, 0.558, 21.874], [5.27, 4.693, 22.172], [1.772, 3.318, 23.642], [8.283, 4.129, 17.22], [10.235, 6.231, 16.556], [9.098, 4.343, 19.965], [0.018, 7.279, 23.264], [3.289, 6.352, 18.67], [4.816, 9.395, 16.47], [8.769, 0.872, 23.688], [1.655, 9.701, 20.034], [7.022, 5.804, 21.88], [1.767, 4.691, 22.17], [3.522, 3.28, 21.685], [5.881, 5.748, 19.448], [5.883, 3.345, 17.852], [6.441, 9.459, 17.62], [2.525, 3.524, 13.924], [2.078, 7.616, 15.642], [1.443, 4.31, 14.373], [4.128, 7.375, 18.794], [10.151, 10.342, 14.675], [8.591, 7.551, 19.205], [6.93, 1.297, 19.345], [7.556, 6.702, 17.063], [3.828, 1.504, 12.739], [5.702, 0.957, 19.64], [7.767, 7.444, 12.136], [1.15, 3.965, 15.657], [2.79, 8.777, 15.763], [8.94, 7.319, 14.863], [10.112, 7.12, 15.542], [6.373, 3.305, 16.069], [7.14, 6.771, 15.37], [3.368, 0.539, 17.262], [0.892, 1.547, 16.68]]}, "run_times": ["melt and quench of 2 cells with the learned potential PET-MAD, 64 runs (166 atoms): 2,622 to 7,358 s each on 4 vCPUs (AMD EPYC, Intel Xeon).", "r²SCAN relaxation, 128 runs (166 atoms): 108 to 1,376 s each on 16 vCPUs (AMD EPYC, Intel Xeon).", "HSE06 single point, 4 runs (166 atoms): 600 to 848 s each on 16 vCPUs (AMD EPYC, Intel Xeon)."]}